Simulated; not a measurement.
{"formula": "Sr6Bi2Al12O27", "space_group": "R3", "property": "effective masses", "method": {"name": "r²SCAN without spin–orbit coupling or phonons, as the bare bands' conductivity masses, averaged over each edge's carriers at 300 K", "program": "The DFT code and BoltzTraP2 26.3.1"}, "notes": ["A carrier's mass is the harmonic mean over directions.", "The distance to the next band is the least at one k-point, among the states within 0.1 eV of the edge.", "Spin–orbit coupling on its heavy atoms can change the masses markedly.", "Values are capped at 50 mₑ. A heavier mass is only rough, and the interpolation's noise can make it far too light.", "Coordinates of k are in the reciprocal axes of the conventional cell.", "The remaining notes are on the crystal's structure and ground state.", "With spin–orbit coupling a gap in r²SCAN is usually too narrow, so it needn't be nearer the real one than the gap without."], "caution": "Some of these results are doubtful; see the notes after them.", "values": {"electron_mass_mₑ": 1.7, "electron_masses_by_direction_mₑ": {"in the ab plane": 2.9, "along c": 0.91}, "electron_density_of_states_mass_mₑ": 2.9, "effective_density_of_conduction_states_at_300_K_per_cm3": 1.2e+20, "conduction_bottom_at": "zone-boundary point k = (0.5, 0.5, 0)", "distance_to_the_next_conduction_band_eV": 0.01, "hole_mass_mₑ": 11, "hole_masses_by_direction_mₑ": {"in the ab plane": "over 50", "along c": 3.6}, "hole_density_of_states_mass_mₑ": 10, "effective_density_of_valence_states_at_300_K_per_cm3": 8e+20, "valence_top_at": "Γ", "distance_to_the_next_valence_band_eV": 0.34}, "structure": {"cell": {"a": 17.777, "c": 7.138}, "sites": [["Sr", "9b", 0.0815, 0.5201, 0], ["Sr", "9b", 0.1923, 0.7762, 0.8184], ["Bi", "3a", 0, 0, 0.0124], ["Bi", "3a", 0, 0, 0.4345], ["Al", "9b", 0.0202, 0.2809, 0.9578], ["Al", "9b", 0.0721, 0.686, 0.1866], ["Al", "9b", 0.0775, 0.878, 0.7805], ["Al", "9b", 0.1959, 0.0772, 0.7059], ["O", "9b", 0.0138, 0.7322, 0.2828], ["O", "9b", 0.0287, 0.1475, 0.6342], ["O", "9b", 0.0554, 0.593, 0.3053], ["O", "9b", 0.062, 0.3841, 0.8606], ["O", "9b", 0.0765, 0.5147, 0.6252], ["O", "9b", 0.0912, 0.0027, 0.2268], ["O", "9b", 0.1303, 0.391, 0.5082], ["O", "9b", 0.1499, 0.1226, 0.8608], ["O", "9b", 0.1836, 0.7649, 0.1881]], "relaxed_in": "r²SCAN", "starting_structure": "a calculated one from the Materials Project"}, "ground_state": {"method": "r²SCAN", "program": "dft", "energy_above_hull_meV_per_atom": 0, "magnetic_order": "none"}, "notes_on_the_results": {"notes": ["The valence band comes within 0.02 eV of its top at the zone-boundary point k = (0.5, 0.5, 0) too.", "Holes, whose edge lies at Γ: 910 mₑ in the ab plane and 3.64 along c, with a harmonic mean of 10.8. Their band comes within 0.02 eV of that edge at the zone-boundary point k = (0.5, 0.5, 0), where the gap counts as direct. Their density-of-states mass, with all bands and valleys, is 10.1 mₑ. At the edge's own wavevector, the next band lies 0.55 eV lower. Among the states within 0.1 eV of the edge, that vertical distance falls to about 0.34 eV.", "The remaining notes are on the crystal's structure and ground state.", "The ground state's band edges weren't searched for again with spin–orbit coupling, so its gap with that may be too wide.", "Without spin–orbit coupling, a wide gap in r²SCAN of an oxide of Bi is typically within about 10% of the measured edge of absorption."], "on_the_method": {"known_error": "We have no test on bands as narrow as its holes', whose masses depend strongly on the functional, and whose real carriers often hop as small polarons."}}, "run_times": {"this_property": ["r²SCAN single point with band energies, 5 runs (47 atoms, 16 k-points): from 24 s (bands at 22 k-points) to 2.9 min (bands at 320 k-points) on 16 vCPUs (AMD EPYC), summing to 9.4 min.", "BoltzTraP2, band interpolation and Boltzmann transport (47 atoms, 4 bands, 308 irreducible k-points): 4 s on 4 vCPUs (Intel Xeon).", "Together these used 2.5 vCPU-hours."]}}